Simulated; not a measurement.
{"formula": "Cs3Rb2OsO6", "space_group": "C2/m", "property": "effective masses", "method": {"name": "r²SCAN without spin–orbit coupling or phonons, as the bare bands' conductivity masses, averaged over each edge's carriers at 300 K", "program": "The DFT code and BoltzTraP2 26.3.1", "known_error": "We have no test on magnets or on bands as narrow as its holes', whose masses depend strongly on the functional, and whose real carriers often hop as small polarons."}, "notes": ["A carrier's mass is the harmonic mean over directions.", "The distance to the next band is the least at one k-point, among the states within 0.1 eV of the edge.", "The masses are averaged over magnetic domains.", "A density-of-states mass is that of one band with both spins which would hold as many carriers.", "Spin–orbit coupling on its heavy atoms can change the masses markedly.", "The moments are held in their order, which a real crystal may have lost at 300 K. Another order, even of nearly the same energy, can halve or double a heavy mass.", "Coordinates of k are in the reciprocal axes of the conventional cell.", "The remaining notes are on the crystal's structure and ground state.", "The magnetic orders were compared without spin–orbit coupling, which is strong on Os, and can change which is lowest.", "r²SCAN can choose the wrong magnetic order, or give one to a crystal that really has none."], "caution": "Some of these results are doubtful; see the notes after them.", "values": {"electron_mass_mₑ": 2.8, "electron_masses_by_direction_mₑ": {"at 2° from [101]": 1.3, "along b": 5.9, "along [10−1]": 7.3}, "electron_density_of_states_mass_mₑ": 3.6, "effective_density_of_conduction_states_at_300_K_per_cm3": 1.7e+20, "conduction_bottom_at": "near k = (0.32, 0.32, −0.37)", "distance_to_the_next_conduction_band_of_its_spin_eV": 0.03, "distance_to_the_conduction_bottom_of_the_other_spin_eV": 0.19, "hole_mass_mₑ": 7.7, "hole_masses_by_direction_mₑ": {"at 9° from [101]": 4.7, "at 9° from [10−1]": 11, "along b": 12}, "hole_density_of_states_mass_mₑ": 6.6, "effective_density_of_valence_states_at_300_K_per_cm3": 4.2e+20, "valence_top_at": "zone-boundary point k = (0.5, 0.5, 0)", "distance_to_the_next_valence_band_of_its_spin_eV": 1.7, "distance_to_the_valence_top_of_the_other_spin_eV": 1.48}, "structure": {"cell": {"a": 6.722, "b": 11.611, "c": 6.688, "beta": 109.36}, "sites": [["Cs", "2a", 0, 0, 0], ["Cs", "4g", 0, 0.3322, 0], ["Rb", "4h", 0, 0.1666, 0.5], ["Os", "2d", 0, 0.5, 0.5], ["O", "4i", 0.3273, 0, 0.6816], ["O", "8j", 0.1744, 0.3845, 0.6713]], "relaxed_in": "r²SCAN", "starting_structure": "a calculated one from the Alexandria database"}, "ground_state": {"method": "r²SCAN", "program": "dft", "energy_above_hull_meV_per_atom": 6, "magnetic_order": "ferromagnetic", "kind_of_order_is_decided_in_this_method": false}, "notes_on_the_results": {"notes": ["HSE06 puts the conduction bottom at zone-boundary point k = (0.5, 0.5, −0.5), so the electrons' masses may differ from these.", "The gap of these bands, 0.15 eV, is well under HSE06's, 1.30, but HSE06 can overstate the gaps of such compounds, so either may be the nearer.", "The real crystal may be a metal, without these band edges.", "The remaining notes are on the crystal's structure and ground state.", "The magnetic order is undecided, since an order that lay near or below parallel spins in rougher runs has no final run on this structure.", "A distortion to a lower symmetry strains the crystal by up to 0.4% and shifts atoms by up to 0.02 Å, which is averaged out in the structure that is given.", "Without a U, the gap in r²SCAN of a compound with moments on an open d shell can be several times too narrow."]}, "run_times": {"this_property": ["r²SCAN single point with band energies, 6 runs (12 atoms, 180 k-points, spin-polarised): from 15 s (bands at 112 k-points) to 76 s (bands at 320 k-points) on 16 vCPUs, summing to 4.9 min.", "BoltzTraP2, band interpolation and Boltzmann transport (12 atoms, 5 bands, 641 irreducible k-points): 12 s on 4 vCPUs (AMD EPYC).", "Together these used 80 vCPU-minutes."]}}